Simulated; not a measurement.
{"formula": "Y5Ru2Sb", "space_group": "I4/mcm", "property": "electric field gradients and quadrupole couplings", "method": {"name": "r²SCAN", "program": "dft", "known_error": "In our tests on 74 crystals, 83 quadrupole couplings of various elements lay typically 10% from the measured ones, and within 25% four times in five, though small ones can be far off."}, "notes": ["The gradients are for atoms at rest. Vzz is the tensor's principal value of largest size. A coupling is the size of eQVzz/h, for the isotope's tabulated quadrupole moment Q (Stone, IAEA, INDC(NDS)-0833, 2021). A site's number counts its element's sites in the structure's order.", "Spin–orbit coupling is left out, which can move the gradients at and beside Sb. In our tests it moved some heavy elements' by next to nothing, and Bi's in Bi₂Se₃ by over half."], "caution": "Some of these results are doubtful; see the notes after them.", "values": {"sites": {"Y1": {"Vzz_1e21_V_per_m2": 9.53, "asymmetry": 0.0}, "Y2": {"Vzz_1e21_V_per_m2": -2.45, "asymmetry": 0.7}, "Ru": {"Vzz_1e21_V_per_m2": -6.4, "asymmetry": 0.62, "isotope": "101Ru", "quadrupole_coupling_size_MHz": 71.2, "highest_NQR_line_MHz": 20.0}, "Sb": {"Vzz_1e21_V_per_m2": -0.25, "asymmetry": 0.0, "Vzz_axis": "along c (towards a neighbouring Y)", "isotope": "121Sb", "quadrupole_coupling_size_MHz": 3.33, "highest_NQR_line_MHz": 0.998}}}, "structure": {"cell": {"a": 7.713, "c": 13.535}, "sites": [["Y", "4c", 0, 0, 0], ["Y", "16l", 0.1576, 0.6576, 0.1348], ["Ru", "8h", 0.3614, 0.8614, 0], ["Sb", "4a", 0, 0, 0.25]], "relaxed_in": "r²SCAN", "starting_structure": "a calculated one from the Alexandria database"}, "ground_state": {"method": "r²SCAN", "program": "dft", "energy_above_hull_meV_per_atom": 31, "magnetic_order": "none"}, "notes_on_the_results": {"notes": ["At Sb, a coarser mesh of k-points changes the gradient by 19%.", "By Löwdin's projections, Sb's p orbital along the axis of Vzz holds 1.31 electrons, and the two across it 1.33 each on average. These counts move charge from anions to cations, so they compare only between sites with like neighbours, and to about 0.03 electron. In our tests an imbalance of under 0.2 electron followed the gradient poorly.", "At Y1, Y2 and Ru, a coarser mesh of k-points may change the gradient by up to a quarter, or by 0.04 × 10²¹ V/m² where it is small."]}, "run_times": {"this_property": ["r²SCAN single point with electric field gradients (16 atoms, 600 k-points): 24 s on 16 vCPUs (AMD EPYC).", "r²SCAN single point with electric field gradients (16 atoms, 245 k-points): 25 s on 4 vCPUs (AMD EPYC).", "r²SCAN single point (16 atoms, 245 k-points): 40 s on 4 vCPUs (AMD EPYC).", "Together these used 11 vCPU-minutes."]}}